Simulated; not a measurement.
{"material": "amorphous SiO₂/largely crystalline HfO₂ with an oxide layer of 50% Cs and 50% Te", "family": "dipole layers between amorphous silica and largely crystalline hafnia", "design": {"dopant": "Te", "codopant": "Cs", "share": 50}, "added_cations_1e14_per_cm2": {"Cs": 3.63, "Te": 3.63}, "method": "Learned potentials made this structure. NEP89 quenched the two films, and PET-MAD relaxed them, and then, with every mass set to 25 u, melted the middle of the stack at 5000 K, held it at 3200 K for 4.5 ps, cooled it to 1400 K in 9 ps and then to 100 K, and relaxed it. r²SCAN at 500 eV (PAW, Γ point, dipole correction) then relaxed it for up to 12 steps, towards 0.12 eV/Å. Atoms tagged 0 stayed where the potentials put them, and those tagged 2 moved as one body. The undoped stacks' and crystalline oxides' values were calculated beforehand in the DFT code, with the same PAW files. A threshold shift is the vacuum step of a blank, which is the same stack with a layer of HfO₂, less this stack's.", "check_against_measurements": "This method missed its check: for six elements, differences between mean shifts were 0.32 V off, where 0.25 was allowed and predicting no change gives 0.44. That supports a large change's direction, and not its size. The other quantities are unchecked. No measured shift was compared for Cs. No measured shift was compared for Te.", "limits": "There is no silicon channel, gate metal or fixed charge, and the layer was put at the interface by hand. The potentials have no explicit long-range electrostatics. PET-MAD's energies favour large dipoles more than r²SCAN's do, so it probably exaggerates differences between layers. The slab's free faces can set its gap. The melt's height is fixed by an assumed volume for each oxide, which the added thickness mostly repeats.", "note": "This is one small glass. Its step scatters from glass to glass by 0.6 to 1.2 V, depending on the layer, so only the mean of many is a prediction. A state's shares are as the DFT code divides it among the atoms, and another division would give other shares.", "zero_of_the_shifts": "The blank only adds HfO₂ to HfO₂, which should shift nothing, yet its vacuum step lies 0.26 ± 0.05 V from that of the stack with no layer, for an unknown cause. So the zero of these shifts is unsure by about that much, and those from the blank were mostly more negative than the measured ones.", "threshold_shift_of_all_cells_V": {"mean": -1.445, "standard_error": 0.093, "cells": 127, "mean_from_the_stack_with_no_layer": -1.183}, "r2SCAN": {"vacuum_step_hafnia_less_silica_eV": -0.711, "slab_gap_eV": 3.551, "highest_filled_state_shares": {"O": 0.96, "Si": 0.0, "Hf": 0.04, "Te": 0.0, "Cs": 0.0}, "lowest_empty_state_shares": {"O": 0.43, "Si": 0.01, "Hf": 0.04, "Te": 0.47, "Cs": 0.06}, "threshold_shift_V": -0.911, "largest_force_left_eV_per_angstrom": 0.046, "dopants": {"Cs": {"effective_coordination_number": 5.64, "oxygen_bond_angstrom": 3.047, "share_of_its_oxygens_on_Si": 0.41, "share_of_its_oxygens_on_Hf": 0.55}, "Te": {"effective_coordination_number": 3.05, "oxygen_bond_angstrom": 1.913, "share_of_its_oxygens_on_Si": 0.17, "share_of_its_oxygens_on_Hf": 0.58}}, "Si_O_Si_bridges": 47, "oxygens_on_one_Si": 3, "O_O_bonds": 0}, "structure_from_the_learned_potentials": {"cell_angstrom": [10.5, 10.5, 30.0], "elements": "O Si O Si O O O Si Si Si Si O O O O O O O Si O O O O O O O O Si Si O O O Si Si Si Si O O O O O Si O Si Si O O Si O O O Si Si Si O O Si O O O O O O O O O O Si Si O O Si O O O O Hf O Hf O Hf O O O O O O O Hf O O O O Hf O Hf Hf Hf Hf Hf O O O O O O O O Hf Hf O O O O O O O O Hf Hf O O Hf O Hf O O Hf O Hf O Hf O O Hf O Hf O Hf Hf O Hf O O O Te O O Cs O O O Te O O Te Cs Cs O O Te Cs", "tags": "111000110111011110001100110111010010110011110001111000000001000001000001122112111111121221121221221122221211112111222112122222222112112122121122111111111111111111", "positions_angstrom": [[8.445, 6.093, 11.954], [3.354, 2.241, 11.931], [4.981, 2.264, 12.115], [8.991, 2.382, 6.273], [5.299, 9.043, 7.172], [9.316, 6.219, 5.187], [2.851, 1.212, 13.076], [9.03, 1.203, 11.501], [4.609, 7.704, 7.755], [2.094, 4.903, 11.273], [6.449, 2.473, 11.469], [9.137, 0.959, 16.472], [9.418, 9.768, 7.534], [1.664, 10.167, 10.123], [7.212, 5.266, 9.724], [3.058, 6.245, 11.295], [4.401, 5.106, 9.447], [3.86, 3.095, 8.06], [1.38, 1.75, 6.632], [6.755, 5.609, 5.18], [2.758, 3.737, 12.221], [4.564, 7.657, 9.406], [10.026, 8.776, 5.186], [5.055, 3.831, 5.921], [9.762, 2.38, 12.352], [6.487, 2.427, 9.857], [8.08, 2.36, 7.627], [4.448, 6.392, 10.429], [9.973, 6.3, 11.272], [0.009, 7.734, 11.754], [10.437, 7.407, 7.385], [9.85, 10.329, 11.711], [5.292, 5.45, 5.853], [2.692, 6.386, 6.204], [2.54, 0.732, 9.328], [8.342, 5.941, 8.813], [5.711, 6.313, 11.49], [9.728, 5.845, 9.72], [0.071, 2.704, 6.545], [8.96, 0.892, 5.568], [1.983, 4.36, 9.741], [2.077, 10.345, 13.573], [0.608, 5.24, 11.834], [0.556, 9.292, 11.09], [9.948, 10.167, 6.036], [8.339, 5.241, 7.372], [8.464, 3.611, 5.354], [7.52, 1.566, 8.906], [8.81, 1.325, 9.885], [3.176, 9.701, 14.674], [6.937, 3.949, 11.992], [4.161, 2.634, 6.538], [5.199, 0.071, 7.687], [8.218, 5.172, 5.753], [0.951, 0.298, 6.034], [2.693, 2.35, 5.866], [10.4, 7.28, 5.754], [2.547, 5.174, 7.297], [3.906, 0.121, 8.665], [10.327, 8.769, 9.699], [8.208, 7.57, 8.654], [5.4, 6.366, 7.22], [3.919, 6.022, 5.17], [6.625, 0.3, 8.395], [1.715, 1.569, 8.195], [3.017, 1.822, 10.445], [4.995, 1.237, 6.561], [9.597, 8.398, 8.384], [3.162, 4.442, 8.625], [3.12, 7.67, 7.098], [1.366, 6.71, 5.352], [7.077, 5.425, 11.325], [8.073, 2.787, 14.854], [1.765, 9.662, 24.826], [1.766, 6.164, 24.83], [7.872, 6.713, 17.865], [3.872, 4.446, 20.668], [1.763, 2.661, 24.826], [0.58, 1.165, 16.232], [7.971, 2.61, 21.044], [4.208, 0.843, 20.718], [2.851, 2.47, 20.548], [0.053, 2.647, 21.141], [5.229, 4.405, 19.157], [9.067, 5.339, 15.574], [4.17, 4.414, 22.817], [2.82, 6.237, 20.893], [9.42, 4.42, 22.815], [2.916, 7.913, 24.402], [5.218, 9.591, 21.208], [0.041, 6.17, 21.154], [9.423, 7.912, 22.817], [6.593, 2.642, 17.192], [2.912, 0.912, 24.399], [6.691, 0.915, 23.013], [1.231, 6.149, 19.483], [0.33, 9.662, 23.297], [5.581, 6.164, 23.301], [4.031, 7.926, 20.532], [9.122, 8.038, 20.793], [9.417, 0.918, 22.814], [1.445, 4.414, 23.012], [9.456, 9.666, 24.765], [9.454, 2.666, 24.766], [5.333, 6.112, 21.144], [9.458, 6.164, 24.772], [0.158, 9.618, 21.168], [10.296, 7.972, 19.167], [1.161, 9.499, 19.353], [9.088, 4.387, 20.726], [6.695, 4.415, 23.011], [0.519, 6.048, 17.479], [8.256, 1.642, 18.82], [5.268, 7.585, 19.02], [4.166, 0.913, 22.816], [7.017, 6.163, 24.829], [4.207, 9.665, 24.774], [5.276, 1.141, 19.114], [6.5, 2.704, 19.501], [8.162, 0.914, 24.398], [2.868, 9.877, 20.293], [4.207, 6.161, 24.77], [8.166, 7.913, 24.401], [1.45, 7.913, 23.01], [2.913, 4.411, 24.4], [7.014, 2.666, 24.828], [6.697, 7.912, 23.012], [5.577, 2.665, 23.3], [7.016, 9.662, 24.827], [9.215, 0.984, 20.635], [2.454, 4.53, 19.109], [5.578, 9.663, 23.301], [5.295, 2.724, 21.202], [8.177, 9.731, 20.448], [0.327, 2.664, 23.297], [7.754, 4.332, 19.156], [8.164, 4.414, 24.4], [1.441, 0.913, 23.01], [1.276, 2.798, 19.355], [0.329, 6.165, 23.301], [0.3, 0.868, 19.187], [6.515, 6.028, 19.373], [4.172, 7.919, 22.819], [4.204, 2.663, 24.769], [2.387, 7.82, 18.965], [9.442, 6.753, 16.744], [7.442, 1.294, 12.062], [1.279, 7.666, 15.234], [8.836, 8.762, 13.885], [0.831, 0.233, 14.504], [0.343, 2.898, 15.045], [8.007, 6.335, 20.718], [2.542, 8.562, 16.173], [1.462, 9.872, 17.137], [1.638, 2.324, 17.406], [8.448, 2.706, 17.113], [6.857, 9.653, 17.835], [5.471, 1.348, 14.924], [1.658, 9.368, 12.4], [10.444, 4.338, 19.28], [9.486, 3.626, 13.952], [2.67, 4.645, 16.007]]}, "structure_after_r2SCAN": {"cell_angstrom": [10.5, 10.5, 30.0], "elements": "O Si O Si O O O Si Si Si Si O O O O O O O Si O O O O O O O O Si Si O O O Si Si Si Si O O O O O Si O Si Si O O Si O O O Si Si Si O O Si O O O O O O O O O O Si Si O O Si O O O O Hf O Hf O Hf O O O O O O O Hf O O O O Hf O Hf Hf Hf Hf Hf O O O O O O O O Hf Hf O O O O O O O O Hf Hf O O Hf O Hf O O Hf O Hf O Hf O O Hf O Hf O Hf Hf O Hf O O O Te O O Cs O O O Te O O Te Cs Cs O O Te Cs", "tags": "111000110111011110001100110111010010110011110001111000000001000001000001122112111111121221121221221122221211112111222112122222222112112122121122111111111111111111", "positions_angstrom": [[8.425, 6.062, 11.936], [3.321, 2.205, 11.948], [4.95, 2.233, 12.1], [8.991, 2.382, 6.273], [5.299, 9.043, 7.172], [9.316, 6.219, 5.187], [2.83, 1.159, 13.093], [8.997, 1.172, 11.484], [4.609, 7.704, 7.755], [2.076, 4.877, 11.275], [6.416, 2.448, 11.449], [8.807, 0.719, 16.297], [9.418, 9.768, 7.534], [1.652, 10.15, 10.106], [7.197, 5.269, 9.705], [3.048, 6.215, 11.293], [4.403, 5.103, 9.436], [3.86, 3.095, 8.06], [1.38, 1.75, 6.632], [6.755, 5.609, 5.18], [2.725, 3.703, 12.223], [4.554, 7.65, 9.406], [10.026, 8.776, 5.186], [5.055, 3.831, 5.921], [9.694, 2.342, 12.343], [6.463, 2.427, 9.835], [8.08, 2.36, 7.627], [4.434, 6.379, 10.427], [9.955, 6.273, 11.268], [-0.031, 7.713, 11.746], [10.437, 7.407, 7.385], [9.809, 10.288, 11.679], [5.292, 5.45, 5.853], [2.692, 6.386, 6.204], [2.531, 0.72, 9.329], [8.342, 5.941, 8.813], [5.696, 6.293, 11.481], [9.721, 5.821, 9.712], [0.071, 2.704, 6.545], [8.96, 0.892, 5.568], [1.984, 4.346, 9.736], [2.017, 10.301, 13.579], [0.592, 5.22, 11.823], [0.537, 9.274, 11.084], [9.948, 10.167, 6.036], [8.339, 5.241, 7.372], [8.464, 3.611, 5.354], [7.511, 1.568, 8.903], [8.797, 1.304, 9.865], [3.025, 9.586, 14.704], [6.903, 3.924, 11.961], [4.161, 2.634, 6.538], [5.199, 0.071, 7.687], [8.218, 5.172, 5.753], [0.951, 0.298, 6.034], [2.693, 2.35, 5.866], [10.4, 7.28, 5.754], [2.547, 5.174, 7.297], [3.906, 0.121, 8.665], [10.364, 8.72, 9.681], [8.208, 7.57, 8.654], [5.4, 6.366, 7.22], [3.919, 6.022, 5.17], [6.625, 0.3, 8.395], [1.715, 1.569, 8.195], [2.989, 1.8, 10.456], [4.995, 1.237, 6.561], [9.597, 8.398, 8.384], [3.162, 4.442, 8.625], [3.12, 7.67, 7.098], [1.366, 6.71, 5.352], [7.06, 5.402, 11.307], [7.857, 2.682, 14.734], [1.342, 9.339, 24.697], [1.343, 5.841, 24.701], [7.5, 6.413, 17.749], [3.48, 4.136, 20.549], [1.341, 2.338, 24.697], [0.287, 0.978, 16.19], [7.552, 2.281, 20.895], [3.806, 0.524, 20.592], [2.453, 2.158, 20.464], [-0.366, 2.311, 21.021], [4.816, 4.085, 19.007], [8.704, 5.233, 15.423], [3.748, 4.091, 22.687], [2.416, 5.943, 20.765], [8.997, 4.096, 22.686], [2.493, 7.589, 24.272], [4.806, 9.268, 21.067], [-0.373, 5.87, 21.026], [9.001, 7.588, 22.688], [6.238, 2.332, 17.003], [2.49, 0.589, 24.27], [6.268, 0.591, 22.884], [0.835, 5.843, 19.371], [-0.093, 9.339, 23.168], [5.158, 5.84, 23.172], [3.63, 7.621, 20.39], [8.722, 7.721, 20.665], [8.994, 0.595, 22.685], [1.022, 4.091, 22.883], [9.034, 9.343, 24.636], [9.032, 2.343, 24.637], [4.93, 5.786, 20.999], [9.035, 5.84, 24.643], [-0.246, 9.297, 21.026], [9.895, 7.655, 19.016], [0.755, 9.206, 19.216], [8.672, 4.074, 20.603], [6.272, 4.092, 22.881], [0.132, 5.688, 17.366], [7.847, 1.316, 18.662], [4.851, 7.251, 18.863], [3.744, 0.59, 22.687], [6.594, 5.84, 24.7], [3.784, 9.342, 24.645], [4.868, 0.814, 18.972], [6.078, 2.382, 19.347], [7.739, 0.591, 24.269], [2.456, 9.581, 20.15], [3.784, 5.838, 24.64], [7.744, 7.59, 24.271], [1.027, 7.59, 22.881], [2.49, 4.088, 24.271], [6.591, 2.342, 24.698], [6.274, 7.589, 22.883], [5.154, 2.342, 23.171], [6.593, 9.339, 24.698], [8.799, 0.668, 20.499], [2.052, 4.22, 19.029], [5.155, 9.339, 23.172], [4.9, 2.408, 21.058], [7.774, 9.412, 20.309], [-0.095, 2.341, 23.168], [7.345, 4.015, 19.025], [7.742, 4.091, 24.271], [1.019, 0.59, 22.88], [0.892, 2.492, 19.28], [-0.093, 5.842, 23.171], [-0.115, 0.57, 19.03], [6.11, 5.708, 19.235], [3.749, 7.596, 22.69], [3.781, 2.34, 24.64], [1.994, 7.522, 18.815], [9.104, 6.529, 16.708], [7.389, 1.24, 12.004], [1.186, 7.436, 15.253], [8.869, 8.718, 13.906], [0.723, 0.182, 14.442], [0.074, 2.777, 15.117], [7.597, 6.031, 20.577], [2.374, 8.411, 16.181], [1.16, 9.648, 17.05], [1.39, 2.035, 17.374], [8.086, 2.415, 17.007], [6.454, 9.339, 17.702], [5.58, 0.828, 14.638], [1.64, 9.341, 12.375], [10.043, 4.021, 19.184], [9.307, 3.573, 13.979], [2.574, 4.381, 16.074]]}, "run_times": ["melt and quench of 2 cells with the learned potential PET-MAD, 64 runs (162 atoms): 2,031 to 5,428 s each on 4 vCPUs (AMD EPYC, Intel Xeon).", "r²SCAN relaxation, 127 runs (162 atoms): 138 to 1,164 s each on 16 vCPUs (AMD EPYC, Intel Xeon).", "HSE06 single point, 4 runs (162 atoms): 661 to 1,314 s each on 16 vCPUs (AMD EPYC, Intel Xeon)."]}